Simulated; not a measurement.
{"formula": "K2MnF5·H2O", "space_group": "P2_1/m", "property": "dielectric response", "method": {"name": "r²SCAN+U (U = 1.7 eV on Mn) finite displacements for the vibrations and the Born charges, by forces and Berry phases, and HSE06 perturbation theory for the electronic permittivity, at 0 K, in its magnetic order", "program": "dft", "known_error": "In our tests of this method on magnetic insulators in which HSE06 gave a value, most of them with a U, the electronic permittivity was typically 5% from the measured one (12 crystals, whose mean errors reached 10%), and the static one typically 7% (15, many measured at room temperature, whose mean errors reached 21%), but no tested crystal was molecular or hydrogen-bonded."}, "notes": ["Perturbation theory here doesn't take r²SCAN with spin, so the electronic permittivity is HSE06's, on the same structure.", "Harmonic stretches of bonds to H lie several per cent above the real ones.", "Any group that turns in the real crystal, and would add to the static permittivity, is held here in one orientation.", "The indices and the reflectance, at normal incidence, hold well below the gap and above the vibrations, and the polarisability is by Clausius and Mossotti's relation. A single permittivity is a mean over directions, and the single index and the reflectance follow from the mean electronic permittivity. The principal indices are listed lowest first, and the birefringence is their spread.", "Tensors have x along a and y in the plane of a and b, and a Born tensor is that of the atom at its site's listed position, with a row for each direction of the field. An element's sites are numbered in the structure's order.", "The listed frequencies are harmonic, at Γ and transverse, with each degenerate set given once. Stability away from Γ wasn't calculated.", "The remaining notes are on the crystal's structure and ground state.", "In our tests on five chlorides and bromides, the gap in r²SCAN with a U was up to 1.5 eV too narrow. We have tested no fluoride, whose gap may be several eV too narrow.", "r²SCAN+U can choose the wrong magnetic order, or give one to a crystal that really has none."], "caution": "Some of these results are doubtful; see the notes after them.", "values": {"static_permittivity": 5.88, "electronic_permittivity": 2.07, "ionic_permittivity": 3.81, "refractive_index": 1.44, "principal_refractive_indices": [1.436, 1.438, 1.446], "birefringence": 0.009, "reflectance_below_the_gap": 0.033, "electronic_polarisability_Å3_per_formula_unit": 9.23, "static_permittivity_tensor": [[6.01, 0, -0.16], [0, 5.81, 0], [-0.16, 0, 5.83]], "electronic_permittivity_tensor": [[2.09, 0, 0.01], [0, 2.06, 0], [0.01, 0, 2.07]], "born_charges_e": [{"site": "K1", "mean": 1.18, "tensor": [[1.04, 0, -0.07], [0, 1.17, 0], [-0.05, 0, 1.33]]}, {"site": "K2", "mean": 1.17, "tensor": [[1.31, 0, 0.07], [0, 1.17, 0], [0, 0, 1.04]]}, {"site": "Mn", "mean": 2.88, "tensor": [[2.92, 0.09, 0], [-0.01, 2.86, -0.1], [0, 0, 2.86]]}, {"site": "O", "mean": -0.98, "tensor": [[-1.02, 0, 0.02], [0, -1.01, 0], [0.01, 0, -0.92]]}, {"site": "H", "mean": 0.53, "tensor": [[0.49, 0.24, 0.06], [0.18, 0.69, 0.16], [0.08, 0.24, 0.4]]}, {"site": "F1", "mean": -1.15, "tensor": [[-0.77, 0, 0], [0, -1.96, 0], [0, 0, -0.72]]}, {"site": "F2", "mean": -1.07, "tensor": [[-0.93, 0.09, -0.42], [0.11, -0.97, 0.06], [-0.42, 0.04, -1.31]]}, {"site": "F3", "mean": -1.01, "tensor": [[-1.31, -0.1, 0.36], [-0.1, -0.83, 0.1], [0.36, 0.08, -0.89]]}], "infrared_active_frequencies_cm-1": [82, 84, 91, 105, 106, 119, 135, 143, 145, 166, 166, 175, 202, 206, 226, 247, 256, 272, 272, 283, 294, 366, 402, 532, 538, 559, 574, 580, 695, 759, 1642, 3543, 3590], "permittivity_that_each_adds": [0.29, 0.03, 0.07, 0.05, 0.83, 0.01, 0.49, 0.52, 0.3, 0.0, 0.02, 0.06, 0.01, 0.01, 0.02, 0.01, 0.06, 0.32, 0.02, 0.08, 0.03, 0.01, 0.13, 0.0, 0.17, 0.04, 0.0, 0.17, 0.05, 0.0, 0.0, 0.01, 0.01], "other_optical_frequencies_cm-1": [26, 53, 74, 78, 90, 114, 117, 132, 133, 148, 154, 159, 189, 206, 236, 249, 265, 281, 291, 317, 352, 412, 528, 538, 619, 690, 741, 1659, 3535, 3598], "highest_polar_longitudinal_frequency_cm-1": 3613}, "measured": ["Measured: refractive index 1.406 (single crystal, at 589 nm, least principal value).", "Measured: refractive index 1.405 (single crystal, at 620 nm, least principal value).", "Measured: refractive index 1.425 (single crystal, at 589 nm, greatest principal value)."], "structure": {"cell": {"a": 5.87, "b": 8.254, "c": 6.102, "beta": 96.93}, "sites": [["K", "2e", 0.0853, 0.25, 0.5269], ["K", "2e", 0.4993, 0.25, 0.1023], ["Mn", "2a", 0, 0, 0], ["O", "2e", 0.5661, 0.25, 0.5533], ["H", "4f", 0.3663, 0.6551, 0.3691], ["F", "2e", 0.946, 0.25, 1.0171], ["F", "4f", 0.2016, 0.0112, 0.2639], ["F", "4f", 0.2436, 0.0329, 0.8394]], "relaxed_in": "r²SCAN+U (U = 1.7 eV on Mn)", "starting_structure": "a measured one from the Crystallography Open Database"}, "ground_state": {"method": "r²SCAN+U", "program": "dft", "energy_above_hull_meV_per_atom": 0, "magnetic_order": "antiferromagnetic"}, "notes_on_the_results": {"notes": ["Of the 3.81 that the ions add to the mean permittivity, 0.83 comes from the vibration at 106 cm⁻¹ (kinetic energy 50% K and 45% F), 0.52 from that at 143 cm⁻¹ (74% K and 21% F) and 0.49 from that at 135 cm⁻¹ (62% K, 19% F and 15% Mn). The lowest vibration that adds 0.1 or more is at 82 cm⁻¹ (52% K, 20% O, 15% F and 11% Mn), and adds 0.29. The polar vibrations' mean frequency, weighted by what each adds and taken over inverse squares, is 133 cm⁻¹.", "The lowest optical vibration's kinetic energy is 58% F and 35% K, and the highest one's 92% H.", "The lowest vibration at Γ, at 26 cm⁻¹, is too near zero to tell whether the crystal would distort.", "The structure's symmetry forbids piezoelectricity.", "For comparison, the crystal was relaxed again and calculated wholly in PBEsol, with a U of 3.9 eV on Mn. Its volume there is 3.3% larger. Its gap on the k-mesh is then 2.18 eV. That gives a mean electronic permittivity of 2.19 and a static one of 6.12, with the lowest vibration at 37 cm⁻¹. That relaxation, and any run in PBEsol with phonons or Berry phases, count in this record's times, but not in its values."]}, "run_times": {"this_property": ["r²SCAN+U finite-difference Γ-point phonons with their ground state (22 atoms, 60 k-points, spin-polarised): 20 min on 16 vCPUs (Intel Xeon).", "r²SCAN+U single point with Berry-phase polarisation, 38 runs (22 atoms, 100 k-points, spin-polarised): 13 to 86 s each on 16 vCPUs, summing to 26 min.", "HSE06 single point (22 atoms, 16 k-points, spin-polarised): 1.9 min on 16 vCPUs (AMD EPYC).", "HSE06 DFPT permittivity and Born charges with their ground state (22 atoms, 16 k-points, further k-points of its own for the field's response, spin-polarised): 5.3 min on 32 vCPUs (Intel Xeon).", "PBEsol+U single point, 4 runs (22 atoms, spin-polarised): from 11 s (20 k-points, light settings) to 20 s (36 k-points) on 4 vCPUs (AMD EPYC), summing to 62 s.", "PBEsol+U single point (22 atoms, 126 k-points, spin-polarised): 20 s on 16 vCPUs (AMD EPYC).", "PBEsol+U search for the lowest filling of the orbitals, 2 runs (22 atoms, 8 k-points, spin-polarised, light settings): 11 s each on 4 vCPUs (AMD EPYC).", "PBEsol+U relaxation (22 atoms, 36 k-points, spin-polarised, 11 steps): 29 s on 16 vCPUs (AMD EPYC).", "PBEsol+U single point with band energies, 3 runs (22 atoms, 126 k-points, spin-polarised): from 21 s (bands at 54 k-points) to 33 s (bands at 133 k-points) on 16 vCPUs (AMD EPYC), summing to 76 s.", "PBEsol+U DFPT Γ-point phonons, permittivity and Born charges with their ground state (22 atoms, 60 k-points, further k-points of its own for the field's response, spin-polarised): 2.3 min on 16 vCPUs (Intel Xeon).", "Together these used 17 vCPU-hours."]}}